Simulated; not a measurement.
{"step": "Rh(acac)(CO)2* + O* → Rh(CH3C(O)CHC(CH2)O)(CO)2* + OH*", "covered_by": "O*, 12 in the cell, or 7.6 a nm²", "abbreviations": {"acac": "acetylacetonate, C5H7O2"}, "face": "Rh(111)", "about": "Part of a network of reactions for the thermal atomic layer deposition of Rh on itself. The slab was cut from the crystal at rev-vdW-DF2's lattice (a = 3.811 Å), and is 6.6 Å thick, with its lowest 50% of atoms held. In rev-vdW-DF2's tests of this slab with Cl, CO and an adatom, a finer k-mesh than the energies' moved an energy of adsorption by up to 0.01 eV (0.6%), a wider cell (where the site was the same) by 0.04 eV (2.1%), and more held layers by 0.06 eV (3.0%), where the percentages are of those energies' mean size. The clean slab has no moment in rev-vdW-DF2, but r²SCAN+rVV10 has a magnetic state that is 3 meV an atom lower, which isn't used.", "method": "Plane-wave PAW DFT in our DFT code. rev-vdW-DF2 made the structures and vibrations, from starts that learned potentials proposed, and r²SCAN+rVV10, optB88-vdW and RPBE are single points on those structures. optB88-vdW is close kin to rev-vdW-DF2, so their agreement shows little. RPBE has no dispersion, so it binds large fragments too weakly, to the slab and to each other. A star marks what is adsorbed. Energies are electronic, with no zero-point energy unless they say so. PET-MAD ran with D3 dispersion. The slab is Rh100, with its lowest 50 atoms held, in a cell of 1.57 nm² by 25 Å, with a dipole correction. Its k-mesh is 2×2 shifted for structures and 3×3 for energies, which are extrapolated from a Gaussian smearing of 0.2 eV. Each energy had a search for lower electronic states. rev-vdW-DF2's also tested for a magnet, and the other methods have spin only where it found one. In a bond or a structure the slab's atoms are marked (s) and the layer's (l), and z is from the slab's highest atom under the layer alone. Atoms count as bonded within 1.22 times the sum of their covalent radii plus 0.1 Å, and hollows of different stacking aren't told apart. Wavenumbers are with the slab held still, so by the reduced mass the stretch of a bond to one of its atoms is too low, by up to about half where that atom is much the lighter. The layer is held still too, so the stretch of a heavy atom's bond to one of its light atoms can be several times too low. The layer's copies are spectators, and whatever the equation names is added to them. Every structure has that same count, which stay whole on the slab but are arranged anew, and its energy is taken against the layer alone, as its own search arranged it, which needn't be the lowest way. What is added can squeeze the spectators into the rest of a small cell, which can cost more than on a wide face at this coverage. Only a metal atom that is added, bare or in a complex, may bond to spectators, and not if one of its ligands is their like. Any other bond to one counts as another species, and so as another step. Whether such a layer would form, or last at a process's temperature, isn't tested here. Each reactant and product is at its lowest found, in a cell of its own with the whole layer. But Rh(acac)(CO)2* was sought by landing the free molecule, so a lower form may lie behind a barrier. A path may pass through such a form, and the values still count from the given one.", "the_layer_alone_in_rev-vdW-DF2": {"copies_by_their_bonds": {"O to 3 Rh": 12}}, "search": "The learned potential PET-MAD began 18 scans and 40 guesses with the bonds half made, tried tops in 64 further arrangements of the spectators, and refined the lowest. DFT tried 3 of its lowest paths, and a lower one may exist. Moves between sites, of the spectators too, are taken to be faster than the step.", "known_errors": ["Against 15 barriers of small molecules on Ru, Rh, Ir and NiAl, derived from measurements (three are those of functionals that match molecular beams, one of them RPBE), the mean absolute error was 0.41 eV (46% of the mean size) in rev-vdW-DF2, 0.50 (55%) in r²SCAN+rVV10, 0.35 (39%) in optB88-vdW and 0.16 (18%) in RPBE. On average rev-vdW-DF2 put the 7 from the gas 0.56 eV (77%) too low, the 5 splittings on the surface 0.29 eV (31%) too low and the 3 recombinations 0.28 eV (22%) too high. In rev-vdW-DF2, 29 differences between them of over 0.2 eV (0.87 on average) were 58% off, and 86% had the right sign. So rev-vdW-DF2 missed our pass mark (0.2 eV and 25%, with differences under 50% off and 85% right in sign). RPBE met it. Trends between faces are barely tested. No measured case had a halogen, a precursor or a large ligand, or was on Mo or a silicide.", "In all 26 whole reactions that were checked against tabulated enthalpies (of metal halides, carbonyls and RuO₄), all four methods put the way from the gaseous precursor to the film too far uphill, by a mean 1.6 to 1.9 eV a molecule (47% to 57% of the mean size). Their spread doesn't show this error, and how it's shared among the steps is unknown.", "That check is of clean faces. Among spectators only two values were checked, water's binding among O on Ru and CO's barrier to burning among O on Rh (with 0.44 of a layer, against the measured 0.5), and the mean absolute error was 0.18 eV (20% of the mean size) in rev-vdW-DF2, 0.33 (37%) in r²SCAN+rVV10, 0.18 (21%) in optB88-vdW and 0.27 (30%) in RPBE. These are too few for a pass.", "A lower arrangement may exist. A fragment that is no step's reactant has seldom had such a start.", "Of 161 random states and tops on covered faces, a search twice as long from another seed found one lower by over 0.1 eV for 29 (18%), by 1.12 eV at most, and only a higher one for 25. It found one for 1 of the 2 that had none.", "In 14 random cases with no spin in the narrower cells, VASP's r²SCAN+rVV10 gave the saddles' heights over their two ends within 0.008 eV of this program's on average (1.0% of their mean size), and 0.04 eV at worst."], "outcome": "The top is a saddle that was converged on DFT's forces, with a negative curvature along its mode. DFT relaxations from its two sides gave the structures before and after it. Those could stop at 0.05 eV/Å, so either may be a shelf and no true minimum.", "top_above_the_reactants_eV": {"covered": {"rev-vdW-DF2": 0.93, "r²SCAN+rVV10": 0.9, "optB88-vdW": 1.0, "RPBE": 1.31, "range": "0.41 eV, 40% of their mean size (0.10 eV without RPBE)"}, "clean": {"rev-vdW-DF2": 0.93, "r²SCAN+rVV10": 0.97, "optB88-vdW": 0.93, "RPBE": 0.96}}, "rise_of_the_top_from_the_clean_face_eV": {"rev-vdW-DF2": 2.63, "r²SCAN+rVV10": 2.53, "optB88-vdW": 2.63, "RPBE": 3.24, "range": "0.71 eV, 26% of their mean size (0.10 eV without RPBE)", "signs": "agree"}, "rates": {"about": "By transition-state theory, at kT/h over the highest in free energy of the top and the two sides, with no tunnelling, diffusion or count of equivalent paths. Where two fragments meet, a constant is per site, and is to be multiplied by both coverages. The adsorbate's atoms vibrate harmonically on a rigid slab, with imaginary modes and those under 50 cm⁻¹ raised to that, which understates the entropy of what is loosely bound. They leave out the layer's own vibrations and the entropy of its arrangements. The products apart have no energy here, so no rise to them is counted.", "°C": [200, 300, 400], "forward": {"rev-vdW-DF2_zero_point_change_to_the_top_eV": -0.16, "rev-vdW-DF2_prefactor_over_the_top_at_300_°C_per_s": "1.3e+12", "log10_rate_constant_per_s": {"rev-vdW-DF2": [3.9, 5.4, 6.4], "r²SCAN+rVV10": [4.2, 5.6, 6.6], "optB88-vdW": [3.2, 4.8, 5.9], "RPBE": [-0.2, 2.0, 3.5], "range": [4.4, 3.6, 3.1], "range_without_RPBE": [1.0, 0.8, 0.7]}}}, "in_rev-vdW-DF2": {"apart": {"Rh(acac)(CO)2*": "Rh to 3 Rh; C to 1 Rh (×3)", "O*": "O to 3 Rh"}, "along_the_path": {"before": {"eV_against_the_top_on_the_structures_mesh": -0.87, "parting_C2–H4_Å": 1.1, "forming_H4–O20_Å": 2.55, "bonded": "Rh to 3 Rh; C to 1 Rh (×3); O to 3 Rh"}, "top": {"eV_against_the_top_on_the_structures_mesh": 0.0, "parting_C2–H4_Å": 1.48, "forming_H4–O20_Å": 1.15, "bonded": "Rh to 3 Rh; O to 1 Rh; C to 1 Rh (×3); O to 3 Rh"}, "after": {"eV_against_the_top_on_the_structures_mesh": -0.07, "parting_C2–H4_Å": 1.91, "forming_H4–O20_Å": 1.01, "bonded": "Rh to 3 Rh; O to 1 Rh; C to 1 Rh (×3); O to 3 Rh"}}, "at_the_top": {"bonds_to_the_slab_Å": {"Rh1–Rh(s)": [2.52, 2.65, 2.87], "O7–Rh(s)": [2.24], "C8–Rh(s)": [2.21], "C16–Rh(s)": [1.97], "C18–Rh(s)": [2.03], "O20–Rh(s)": [2.03, 2.05, 2.17]}, "own_bonds_Å": {"C2–C6": 1.4, "Rh1–O7": 2.15, "C6–O7": 1.33, "C6–C8": 1.48, "C8–C10": 1.47, "C10–C11": 1.5, "Rh1–O15": 2.08, "C10–O15": 1.27, "Rh1–C16": 2.01, "C16–O17": 1.17, "Rh1–C18": 2.0, "C18–O19": 1.17, "H4–O20": 1.15}, "bader_charge_e": -0.67, "bader_charges_e": {"Rh1": 0.65, "C2": -0.14, "C6": 0.62, "O7": -1.06, "C8": -0.12, "C10": 0.81, "C11": 0.01, "O15": -1.07, "C16": 0.88, "O17": -1.04, "C18": 0.86, "O19": -1.04, "O20": -0.88}, "work_function_eV": {"the_layer_alone": 6.37, "with_it": 5.62}, "wavenumbers_cm-1": "898i 68 74 92 98 109 125 157 166 171 191 206 217 225 242 252 275 297 362 380 381 385 389 398 431 459 467 498 547 562 570 637 649 700 840 901 920 965 982 995 1003 1105 1146 1190 1262 1290 1335 1377 1393 1422 1474 1509 1842 1862 2934 3010 3019 3031 3061 3135", "to_the_nearest_spectators_Å": ["H13–O(l) 2.54", "H9–O(l) 2.58", "O20–O(l) 2.72"], "structure_Å": "Rh1 0.00 0.00 2.00; C2 -3.21 2.46 3.30; H3 -3.71 1.61 3.78; H4 -4.21 2.49 2.22; H5 -3.29 3.43 3.77; C6 -2.08 2.16 2.53; O7 -1.94 0.92 2.09; C8 -1.04 3.16 2.18; H9 -1.34 4.18 2.43; C10 0.29 2.86 2.74; C11 1.10 4.01 3.27; H12 0.84 4.12 4.34; H13 2.17 3.79 3.20; H14 0.86 4.95 2.77; O15 0.76 1.70 2.93; C16 -1.18 -1.63 1.90; O17 -1.67 -2.18 2.80; C18 1.71 -1.04 2.07; O19 2.42 -1.39 2.94; O20 -4.81 2.48 1.25; Rh(s) -0.98 -1.38 -0.04; Rh(s) 1.68 -1.27 0.05; Rh(s) 0.39 0.99 -0.28; Rh(s) -2.28 0.97 -0.12; Rh(s) -0.88 3.24 -0.02; Rh(s) -4.93 0.97 -0.11; Rh(s) -6.37 3.28 -0.04; Rh(s) -3.55 3.33 -0.13; O(l) 2.94 2.54 1.13; O(l) -0.77 6.36 1.19; O(l) -6.31 0.21 1.10"}}, "notes": ["Some of the clean face's values are from a cell of another width."], "run_times": ["a search for a fragment's layers with the learned potential PET-MAD (133 atoms): 1,316 s on 16 vCPUs (AMD EPYC).", "anneals by molecular dynamics, and relaxations with a learned potential, and not DFT (112 atoms): 91 s on one shared H100.", "relaxations with a learned potential, and not DFT (112 atoms): 1 s on one shared H100.", "rev-vdW-DF2 relaxation of a slab in our DFT code, 5 runs (112 atoms): 83 to 286 s each on 16 vCPUs (AMD EPYC, Intel Xeon).", "rev-vdW-DF2 single point on a slab in our DFT code, with a search for lower electronic states, 4 runs (112 to 132 atoms): 50 to 938 s each on 16 vCPUs (AMD EPYC).", "a search for a fragment's poses with the learned potential PET-MAD (119 atoms): 940 s on 16 vCPUs (AMD EPYC).", "a search for a step's saddles with the learned potential PET-MAD, 2 runs (120 to 132 atoms): 1,011 to 1,096 s each on 16 vCPUs (AMD EPYC).", "a search for a fragment's poses among spectators with the learned potential PET-MAD (131 atoms): 1,305 s on 16 vCPUs (AMD EPYC).", "rev-vdW-DF2 search for a saddle and its ends in our DFT code, with the learned potential PET-MAD choosing the steps (132 atoms): 1,706 s on 16 vCPUs (AMD EPYC).", "r²SCAN+rVV10 single point on a slab in our DFT code, with a search for lower electronic states, 2 runs (112 to 132 atoms): 305 to 408 s each on 16 vCPUs (AMD EPYC).", "optB88-vdW single point on a slab in our DFT code, with a search for lower electronic states, 2 runs (112 to 132 atoms): 108 to 109 s each on 16 vCPUs (AMD EPYC).", "RPBE single point on a slab in our DFT code, with a search for lower electronic states, 2 runs (112 to 132 atoms): 99 to 151 s each on 16 vCPUs (AMD EPYC).", "rev-vdW-DF2 force constants of an adsorbate by finite differences in our DFT code, 4 runs (132 atoms): 966 to 1,123 s each on 16 vCPUs (AMD EPYC)."]}